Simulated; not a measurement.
{"formula": "GdCrON", "space_group": "Pca2_1", "property": "electric field gradients and quadrupole couplings", "method": {"name": "r²SCAN", "program": "dft", "known_error": "In our tests on 74 crystals, none a known magnet or with a U, 83 quadrupole couplings lay typically 10% from the measured ones, but small ones can be far off, and in four salts with nearly degenerate d orbitals Fe's Mössbauer splittings were mostly 1.6 to 3 times too large."}, "notes": ["The gradients are for atoms at rest. Vzz is the tensor's principal value of largest size. A coupling is the size of eQVzz/h, for the isotope's tabulated quadrupole moment Q (Stone, IAEA, INDC(NDS)-0833, 2021).", "Spin–orbit coupling is left out, which can move the gradients at and beside Gd. In our tests it moved some heavy elements' by next to nothing, and Bi's in Bi₂Se₃ by over half.", "The gradient at Gd is less sure than the known error says: in our tests on three metals, Gd's was 0.4 to 1.6 times the measured one.", "The gradients are those of the magnetic state, whose order, uneven filling of the orbitals or slight distortion can give a site a gradient or an asymmetry that the structure's symmetry forbids. Where it makes a site's atoms differ, the largest is given. An NQR line leaves out the hyperfine field of that order, which would split it.", "The remaining notes are on the crystal's structure and ground state.", "r²SCAN can choose the wrong magnetic order, or give one to a crystal that really has none."], "caution": "Some of these results are doubtful; see the notes after them.", "values": {"sites": {"Gd": {"Vzz_1e21_V_per_m2": 12.3, "asymmetry": 0.79, "isotope": "155Gd", "quadrupole_coupling_size_MHz": 377, "highest_NQR_line_MHz": 207}, "Cr": {"Vzz_1e21_V_per_m2": -3.21, "asymmetry": 0.27, "isotope": "53Cr", "quadrupole_coupling_size_MHz": 11.6, "highest_NQR_line_MHz": 5.88}, "O": {"Vzz_1e21_V_per_m2": -2.03, "asymmetry": 0.95, "isotope": "17O", "quadrupole_coupling_size_MHz": 1.26, "highest_NQR_line_MHz": 0.335}, "N": {"Vzz_1e21_V_per_m2": -0.72, "asymmetry": 0.72, "Vzz_axis": "at 89° to its shortest bond (to Cr)", "isotope": "14N", "quadrupole_coupling_size_MHz": 0.358, "highest_NQR_line_MHz": 0.333}}}, "structure": {"cell": {"a": 6.259, "b": 6.461, "c": 5.313}, "sites": [["Gd", "4a", 0.0853, 0.2013, 0], ["Cr", "4a", 0.128, 0.6387, -0.0014], ["O", "4a", 0.0669, 0.116, 0.5848], ["N", "4a", 0.1249, 0.4961, 0.3279]], "relaxed_in": "r²SCAN", "starting_structure": "a calculated one from the Open Quantum Materials Database"}, "ground_state": {"method": "r²SCAN", "program": "dft", "energy_above_hull_meV_per_atom": 364, "magnetic_order": "antiferromagnetic"}, "notes_on_the_results": {"notes": ["By Löwdin's projections, N's p orbital along the axis of Vzz holds 1.45 electrons, and the two across it 1.41 each on average. These counts move charge from anions to cations, so they compare only between sites with like neighbours, and to about 0.03 electron. In our tests an imbalance of under 0.2 electron followed the gradient poorly.", "Where the asymmetry is near 1, Vzz's sign and axis say little.", "The remaining notes are on the crystal's structure and ground state.", "Without a U, the gap in r²SCAN of a compound with moments on an open d shell can be several times too narrow."]}, "run_times": {"this_property": ["r²SCAN single point with electric field gradients (16 atoms, 180 k-points, spin-polarised): 95 s on 16 vCPUs (Intel Xeon).", "r²SCAN single point (16 atoms, 180 k-points, spin-polarised): 92 s on 16 vCPUs (Intel Xeon).", "Together these used 50 vCPU-minutes."]}}